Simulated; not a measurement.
{"formula": "C26H16N2S2", "space_group": "P-1", "property": "spin–orbit splittings at the band edges", "method": {"name": "r²SCAN with spin–orbit coupling", "program": "dft", "known_error": "In our tests on 11 semiconductors with no atom heavier than tellurium, r²SCAN's split-off energies were typically 5% under the measured ones (in Carrier and Wei, arXiv:cond-mat/0403409), while its gaps are usually too narrow, and its spin splittings have had only one test against measurement (Sakano et al., arXiv:1205.3005)."}, "notes": ["The bands, and so the gap, were made self-consistent with spin–orbit coupling, with no atom moved.", "The crystal has an inversion, which with time reversal keeps every level twofold, so no band's spins are split.", "Coordinates of k are in the reciprocal axes of the conventional cell."], "caution": "The crystal's structure or ground state is in some doubt; see the notes after the results.", "structure": {"cell": {"a": 6.081, "b": 7.96, "c": 9.909, "alpha": 84.4, "beta": 75.17, "gamma": 76.93}, "sites": [["C", "2i", 0.0471, 0.0116, 0.0568], ["C", "2i", 0.0537, 0.3799, 0.7885], ["C", "2i", 0.0634, 0.3143, 0.6596], ["C", "2i", 0.0787, 0.1818, 0.4081], ["C", "2i", 0.1064, 0.1038, 0.2774], ["C", "2i", 0.1296, 0.7233, 0.5185], ["C", "2i", 0.1419, 0.6526, 0.3916], ["C", "2i", 0.1507, 0.5236, 0.1369], ["C", "2i", 0.262, 0.9368, 0.0817], ["C", "2i", 0.274, 0.1604, 0.4676], ["C", "2i", 0.2955, 0.9883, 0.2051], ["C", "2i", 0.3495, 0.5539, 0.3121], ["C", "2i", 0.3533, 0.4906, 0.1873], ["H", "2i", 0.1574, 0.4721, 0.0383], ["H", "2i", 0.2113, 0.351, 0.8262], ["H", "2i", 0.2875, 0.7051, 0.555], ["H", "2i", 0.3908, 0.8461, 0.0125], ["H", "2i", 0.4411, 0.0882, 0.4113], ["H", "2i", 0.4509, 0.938, 0.2429], ["H", "2i", 0.5054, 0.5321, 0.351], ["H", "2i", 0.5132, 0.4149, 0.1269], ["N", "2i", 0.269, 0.2205, 0.587], ["S", "2i", 0.1139, 0.8521, 0.8106]], "relaxed_in": "r²SCAN+rVV10", "starting_structure": "a measured one from the Crystallography Open Database"}, "values": {"r²SCAN_gap_without_the_coupling_eV": 1.69, "r²SCAN_gap_with_the_coupling_eV": 1.69, "valence_top_at": "near k = (0.38, 0.29, −0.21)", "conduction_bottom_at": "zone-boundary point k = (0.5, 0, 0)", "valence_spin_splitting_meV": 0, "valence_spin_splitting_coefficient_α_eV_Å": 0, "conduction_spin_splitting_meV": 0, "conduction_spin_splitting_coefficient_α_eV_Å": 0}, "ground_state": {"method": "r²SCAN+rVV10", "program": "dft", "energy_above_hull_meV_per_atom": 201, "magnetic_order": "none"}, "notes_on_the_results": {"notes": ["Without the coupling, neither edge is a threefold level that lies clear of the other bands, so no split-off energy is given.", "The remaining notes are on the crystal's structure and ground state.", "Its volume ends 6% smaller than in the measured structure from which it began. The calculation leaves out thermal and zero-point expansion.", "In our tests on crystals of molecules, so narrow a gap in r²SCAN+rVV10 was typically 25 to 40% narrower than HSE06's, which may itself be too narrow."]}, "run_times": {"this_property": ["r²SCAN single point, 2 runs (46 atoms): 6 s (24 k-points) and 14 s (96 k-points) on 16 vCPUs (AMD EPYC).", "r²SCAN single point with band energies, 3 runs (46 atoms, 24 k-points): from 10 s (bands at 30 k-points) to 13 s (bands at 104 k-points) on 16 vCPUs (AMD EPYC), summing to 36 s.", "r²SCAN+SOC single point with band energies (46 atoms, 24 k-points, with a search for the band edges over many further k-points): 15 s on 16 vCPUs (AMD EPYC).", "Together these used 19 vCPU-minutes."]}}